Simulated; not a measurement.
{"formula": "HoCr2Si2", "space_group": "I4/mmm", "property": "phonon spectrum", "method": {"name": "harmonic phonons by finite displacements in r²SCAN", "program": "Our DFT code for the forces and phonopy 4.13 for the interpolation, with our own scripts for the force constants and sums", "known_error": "In our tests on crystals that r²SCAN makes magnetic metals, the highest optical frequency at Γ, without any longitudinal shift, was typically 4% from the measured one and at worst 19% (12 crystals), but it gave a stable ferromagnet (hcp Co) a large imaginary mode in two programs."}, "notes": ["The force constants are from frozen waves at 10 distinct wavevectors, on a superlattice that is at least 11 Å across.", "The electrons are smeared by 0.15 eV, which weakens any anomaly that comes from the Fermi surface.", "The sums over the modes are given whether or not the crystal survives to each temperature, and leave out anharmonicity, thermal expansion, the electrons' part and the spins' part.", "The sums also lack the part of the 4f electrons that are held in the core.", "The k-points can move a metal's low modes far: in our tests a denser mesh raised one by half in one metal, and made a large imaginary one real in another.", "An instability that the Fermi surface causes between the calculated wavevectors could be missed, as could a weak one to a uniform strain.", "The Debye temperature is that of a Debye spectrum with the same mean frequency, and can lie far from the usual one, which rests on the sound waves.", "The dispersion's lines are in the reciprocal axes of the conventional cell, and run from Γ up to the wave that doubles the primitive cell. A point with * is interpolated, which is least sure for the lowest branches, and can make a real mode imaginary.", "Wavevectors q are in the reciprocal axes of the conventional cell.", "Our tests of these vibrations against measurement had no crystal with a partly filled 4f shell in the core.", "The remaining notes are on the crystal's structure and ground state.", "Ho is calculated as trivalent, with its 4f electrons held in the core, so their moment and levels are left out. Its PAW file is pslibrary's, regenerated with an added f projector that was set by agreement with VASP.", "r²SCAN can give a metal moments that are too large, or that the real one lacks, and can choose the wrong order.", "r²SCAN's large moments on Cr made several metals' volumes over 5% too large in our tests."], "values": {"has_imaginary_modes": false, "highest_frequency_cm-1": 452, "optical_frequencies_at_gamma_cm-1": [147, 149, 149, 153, 153, 260, 339, 339, 344, 344, 352, 413], "frequencies_at_zone_boundary_cm-1": {"q = (0, 0, 1)": [89, 89, 96, 125, 125, 171, 171, 205, 272, 274, 330, 330, 346, 346, 452], "q = (1/2, 1/2, 0)": [90, 106, 111, 130, 186, 198, 205, 209, 211, 291, 298, 341, 348, 358, 451], "q = (1/2, 0, 1/2)": [101, 114, 120, 136, 146, 152, 198, 215, 228, 317, 329, 336, 342, 354, 442]}, "dispersion_cm-1": {"(ζ, 0, 0)": {"ζ = 0": [0, 0, 0, 147, 149, 149, 153, 153, 260, 339, 339, 344, 344, 352, 413], "ζ = 1/4*": [68, 73, 96, 138, 147, 155, 155, 187, 247, 336, 338, 340, 341, 350, 425], "ζ = 1/2": [100, 113, 119, 147, 148, 149, 190, 218, 224, 315, 336, 341, 342, 347, 442], "ζ = 3/4*": [91, 103, 105, 131, 150, 164, 186, 205, 254, 279, 332, 343, 344, 345, 450], "ζ = 1": [89, 89, 96, 125, 125, 171, 171, 205, 272, 274, 330, 330, 346, 346, 452]}, "(ζ, ζ, 0)": {"ζ = 0": [0, 0, 0, 147, 149, 149, 153, 153, 260, 339, 339, 344, 344, 352, 413], "ζ = 1/8*": [38, 53, 77, 139, 149, 150, 162, 168, 254, 335, 337, 342, 342, 353, 420], "ζ = 1/4": [78, 94, 115, 124, 155, 162, 181, 193, 238, 322, 323, 341, 348, 352, 435], "ζ = 3/8*": [99, 101, 114, 124, 177, 181, 202, 204, 221, 303, 305, 342, 348, 355, 446], "ζ = 1/2": [90, 106, 111, 130, 186, 198, 205, 209, 211, 291, 298, 341, 348, 358, 451]}, "(0, 0, ζ)": {"ζ = 0": [0, 0, 0, 147, 149, 149, 153, 153, 260, 339, 339, 344, 344, 352, 413], "ζ = 1/4*": [29, 29, 44, 146, 146, 151, 156, 156, 262, 338, 338, 339, 344, 344, 422], "ζ = 1/2": [56, 56, 77, 139, 139, 162, 162, 165, 266, 314, 335, 335, 346, 346, 437], "ζ = 3/4*": [78, 78, 92, 130, 130, 168, 168, 189, 270, 288, 332, 332, 346, 346, 448], "ζ = 1": [89, 89, 96, 125, 125, 171, 171, 205, 272, 274, 330, 330, 346, 346, 452]}}, "density_of_states": {"bin_width_cm-1": 25, "percent_of_modes": [0, 0, 1, 8, 11, 9, 10, 9, 6, 4, 1, 3, 6, 20, 4, 0, 0, 6, 1]}, "mean_frequency_cm-1": 232, "mean_frequency_by_element_cm-1": {"Ho": 109, "Cr": 213, "Si": 314}, "debye_temperature_of_the_mean_frequency_K": 446, "widest_gap_cm-1": 55, "branch_groups": [{"branches": 14, "range_cm-1": [0, 358], "kinetic_energy_percent": {"Cr": 42, "Si": 36, "Ho": 21}}, {"branches": 1, "range_cm-1": [413, 452], "kinetic_energy_percent": {"Si": 93}}], "zero_point_energy_meV_per_atom": 43.2, "vibrational_free_energy_meV_per_atom": {"50 K": 43, "100 K": 41, "200 K": 27, "298 K": 4, "600 K": -107, "1000 K": -314}, "vibrational_entropy_J_per_K_mol_atoms": {"50 K": 1.8, "100 K": 7.3, "200 K": 18.3, "298 K": 26.7, "600 K": 43.0, "1000 K": 55.5}, "isochoric_heat_capacity_J_per_K_mol_atoms": {"50 K": 4.5, "100 K": 11.9, "200 K": 19.5, "298 K": 22.1, "600 K": 24.2, "1000 K": 24.7}, "isochoric_specific_heat_at_298_K_J_per_g_K": 0.34, "mean_on_site_force_constant_N_per_m": {"Ho": 124, "Cr": 157, "Si": 176}, "rms_displacement_along_one_axis_at_298_K_Å": {"Ho": 0.068, "Cr": 0.072, "Si": 0.073}, "rms_displacement_along_one_axis_at_0_K_Å": {"Ho": 0.032, "Cr": 0.042, "Si": 0.047}, "rms_displacement_by_axis_at_298_K_Å": {"Ho": {"c": 0.071, "perpendicular to c": 0.067}, "Cr": {"c": 0.063, "perpendicular to c": 0.076}, "Si": {"c": 0.071, "perpendicular to c": 0.074}}}, "structure": {"cell": {"a": 3.957, "c": 10.677}, "sites": [["Ho", "2a", 0, 0, 0], ["Cr", "4d", 0, 0.5, 0.25], ["Si", "4e", 0, 0, 0.389]], "relaxed_in": "r²SCAN", "starting_structure": "a measured one from the Crystallography Open Database"}, "ground_state": {"method": "r²SCAN", "program": "our DFT code", "energy_above_hull_meV_per_atom": 0, "magnetic_order_without_4f_moments": "antiferromagnetic"}, "notes_on_the_results": {"notes": ["The zone's boundary is listed only where a wave doubles the cell. The softest mode there has 84% of its kinetic energy on Ho, and moves the atoms mostly perpendicular to c. Ho moves furthest.", "The forces are those of its calculated antiferromagnetic order at 0 K."]}, "run_times": {"this_property": ["Our DFT code, r²SCAN single point (5 atoms, 2,048 k-points, spin-polarised): 58 s on 4 vCPUs (Intel Xeon).", "Our DFT code, r²SCAN single point, 35 runs (spin-polarised): from 55 s (10 atoms, 1,024 k-points) to 12 min (20 atoms, 512 k-points) on 16 vCPUs, summing to 2.7 h.", "phonopy, phonon spectrum and thermal properties from given force constants (5 atoms): 2 s on 4 vCPUs (AMD EPYC).", "phonopy, phonon density of states from given force constants (5 atoms): 2 s on 4 vCPUs (AMD EPYC).", "phonopy, phonon dispersion from given force constants (5 atoms): 2 s on 4 vCPUs (AMD EPYC).", "Together these used 43 vCPU-hours."]}}